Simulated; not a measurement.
{"formula": "ZnTe", "space_group": "P6_3mc", "property": "quasiparticle band gap", "method": {"name": "G₀W₀ from r²SCAN, without phonons or spin–orbit coupling, but for the values that name the coupling", "program": "dft", "known_error": "In our tests on 16 semiconductors with heavy atoms, none an oxide, G₀W₀ from r²SCAN missed the measured band gap by 0.2 eV on average without spin–orbit coupling, and by 0.13 with it."}, "notes": ["For the gap with spin–orbit coupling, each band edge is moved as the coupling moves it in r²SCAN.", "The DFT code gives the quasiparticle levels, and our own scripts extrapolate them in plane waves and k-points and interpolate them onto a denser mesh of k-points.", "The remaining notes are on the crystal's structure and ground state.", "A real form can lie above another if it is made at high pressure or temperature. DFT can also misrank two forms, as r²SCAN puts rutile above anatase, and hcp Co above bcc."], "values": {"band_gap_eV": 2.63, "gap_type": "direct", "valence_top_at": "Γ", "conduction_bottom_at": "Γ", "least_direct_gap_eV": 2.63, "numerical_error_eV": 0.06, "quasiparticle_weight_at_valence_top": 0.78, "quasiparticle_weight_at_conduction_bottom": 0.8, "gap_between_the_same_states_in_r²SCAN_eV": 1.91, "gap_between_the_same_states_with_bare_exchange_eV": 8.0, "band_gap_with_spin_orbit_eV": 2.36, "least_direct_gap_with_spin_orbit_eV": 2.36}, "measured": ["Measured on ZnTe (P63mc): band gap 2.3 eV (nanostructure, micro-photoluminescence of single nanowires at room temperature)."], "structure": {"cell": {"a": 4.288, "c": 7.065}, "sites": [["Zn", "2b", "1/3", "2/3", 0], ["Te", "2b", "1/3", "2/3", 0.3732]], "relaxed_in": "r²SCAN+rVV10", "starting_structure": "a measured one from the Crystallography Open Database"}, "ground_state": {"method": "r²SCAN+rVV10", "program": "dft", "energy_above_hull_meV_per_atom": 6, "band_gap_eV": 1.88, "band_gap_with_spin_orbit_eV": 1.6, "magnetic_order": "none"}, "notes_on_the_results": {"notes": ["G₀W₀ starts from r²SCAN without rVV10, whose gap on this structure is 1.91 eV.", "On 75 k-points, with the screening and the empty bands cut off at 100 eV, G₀W₀'s gap is an unconverged 2.62 eV. Extrapolating the mesh, from 32 and 75 points, changes that by +0.02 eV. Extrapolating the basis, by runs with harder PAW files and cutoffs of up to 400 eV on a coarser mesh, and by a remainder that is fitted to higher cutoffs in small cells, changes it by −0.01 eV. The numerical error is about ±0.06 eV, mostly from the basis.", "The remaining notes are on the crystal's structure and ground state.", "The crystal lies 6 meV per atom above another structure of this formula, a measured one (COD 1540181) in space group F-43m."]}, "run_times": {"this_property": ["G₀W₀@r²SCAN quasiparticle energies with their ground state, 5 runs (4 atoms): from 8 s (2×2×2 k-mesh, 283 bands, 100 eV screening cutoff) to 37 s (2×2×2 k-mesh, 1,107 bands, 260 eV screening cutoff) on 4 vCPUs (AMD EPYC), summing to 1.7 min.", "G₀W₀@r²SCAN quasiparticle energies with their ground state (4 atoms, 2×2×2 k-mesh, 2,080 bands, 400 eV screening cutoff): 34 s on 16 vCPUs (AMD EPYC).", "r²SCAN+rVV10 single point with band energies (4 atoms, 108 k-points, bands at 9 k-points): 6 s on 4 vCPUs (AMD EPYC).", "r²SCAN single point, 2 runs (4 atoms): 5 s (108 k-points) and 8 s (486 k-points) on 4 vCPUs (AMD EPYC).", "r²SCAN single point with band energies, 2 runs (4 atoms, 108 k-points): 5 s (bands at 3 k-points) and 9 s (bands at 64 k-points) on 4 vCPUs (AMD EPYC).", "r²SCAN+SOC single point with band energies (4 atoms, 108 k-points, with a search for the band edges over many further k-points): 10 s on 16 vCPUs (AMD EPYC).", "Together these used 21 vCPU-minutes."]}}